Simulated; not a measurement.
{"formula": "Ti2NbAuN", "space_group": "P4/mmm", "property": "a calculation that gave no result", "of": {"calculation": "magnetocrystalline anisotropy", "settings": {"functional": "r2SCAN", "self-consistent": false}}, "method": {"name": "magnetocrystalline anisotropy, for the crystal as relaxed in r²SCAN", "program": "dft"}, "notes": ["The remaining notes are on the crystal's structure and ground state.", "r²SCAN can give a metal moments that are too large, or that the real one lacks, and can choose the wrong order."], "caution": "The crystal's structure or ground state is in some doubt; see the notes after the results.", "structure": {"cell": {"a": 4.123, "c": 4.248}, "sites": [["Ti", "2e", 0, 0.5, 0.5], ["Nb", "1a", 0, 0, 0], ["Au", "1c", 0.5, 0.5, 0], ["N", "1b", 0, 0, 0.5]], "relaxed_in": "r²SCAN", "starting_structure": "a calculated one from the Alexandria database"}, "ground_state": {"method": "r²SCAN", "program": "dft", "energy_above_hull_meV_per_atom": 62, "magnetic_order": "ferrimagnetic", "kind_of_order_is_decided_in_this_method": false}, "notes_on_the_results": {"notes": ["The anisotropy is not settled, since the spins' response to spin–orbit coupling could not be solved.", "The remaining notes are on the crystal's structure and ground state.", "The magnetic order is undecided, since the lowest states are too close to rank with confidence."]}, "run_times": {"this_calculation": ["r²SCAN single point with force-theorem magnetic anisotropy, stopped by an error (10 atoms, 405 k-points, spin-polarised): 16 s on 16 vCPUs (AMD EPYC)."]}}